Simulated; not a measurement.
{"formula": "TaW2Fe9", "space_group": "R-3m", "property": "relaxed structure and formation energy", "method": {"name": "r²SCAN", "program": "dft", "known_error": "On magnetic metals in our tests, it missed measured formation enthalpies by 0.08 eV per atom and volumes by 2% on average. Its competing phases and elements may have used any of our builds. Put on one zero, their energies agreed within 0.13 meV per atom in nine of ten, but about one magnetic run in fifty ended in another state."}, "notes": ["A learned potential took the relaxation's first steps, and DFT finished it. No distortion of lower symmetry was looked for, except any that an order of spins or orbitals brings, so the crystal may be unstable against one.", "The values with spin–orbit coupling rest on a further run, with no atom moved and the spins started along c. All the others leave it out.", "The hull is built from a list of measured and predicted phases of these elements, in the same method. Most of those were relaxed by a learned potential and then loosely by DFT, which in a few left the potential's cell as it was.", "In our tests the cohesive energies of 22 transition metals missed by 0.4 eV per atom on average, and a compound carries its elements' errors in proportion.", "The states at the Fermi level are averaged over about 0.1 eV.", "A label such as Fe1 counts that element's sites, in the structure's order.", "The formation energy is relative to bcc Ta, bcc W and ferromagnetic bcc Fe.", "Our list of phases has no other structure of this formula, so none was compared.", "r²SCAN puts the magnetic metals Cr, Fe and Co too low in energy beside many of their compounds, so one that has been made can seem unstable, most of all where that element is among its competing phases. In our tests, the formation energies of CoSb, Co₂P, Zr₂Co, HfCo₂, FeGe, FeSi and Cr₃Si lay about 0.1 to 0.2 eV per atom above measured ones, but those of Pt's alloys with Cr or Fe (CrPt₃, FePt, FePt₃ and Fe₃Pt) lay about as far below.", "r²SCAN can give a metal moments that are too large, or that the real one lacks, and can choose the wrong order."], "values": {"formation_energy_eV_per_atom": 0.168, "energy_above_hull_meV_per_atom": 198, "cohesive_energy_eV_per_atom": 5.32, "band_gap_eV": 0.0, "states_at_fermi_level_per_eV_per_atom": 0.83, "unenhanced_sommerfeld_coefficient_mJ_per_K2_per_mol_of_atoms": 1.96, "density_g_per_cm3": 11.3, "volume_Å3_per_atom": 12.87, "magnetic_order": "ferrimagnetic", "kind_of_order_is_decided_in_this_method": true, "net_moment_μB_per_formula_unit": 20.61, "formation_energy_with_spin_orbit_eV_per_atom": 0.171, "band_gap_with_spin_orbit_eV": 0.0, "states_at_fermi_level_with_spin_orbit_per_eV_per_atom": 0.82, "dimensions_of_bonding": 3, "is_polar": false, "nearest_neighbours_Å": {"Fe–Fe": 2.36, "Ta–Fe": 2.75, "W–Fe": 2.75}, "neighbours": {"Ta": "18 Fe (6 at 2.75 and 12 at 3.11 Å) and 2 W at 3.47 Å", "W": "12 Fe (3 at 2.75, 3 at 2.79 and 6 at 2.80 Å), 3 W at 2.90 Å and 1 Ta at 3.47 Å", "Fe1": "6 Fe at 2.37 Å and 6 W at 2.79 Å [icosahedron]", "Fe2": "9 Fe (3 at 2.42, 3 at 2.45 and 3 at 2.75 Å) and 3 Ta at 2.75 Å", "Fe3": "7 Fe at 2.36 to 2.45 Å, 3 W (1 at 2.75 and 2 at 2.80 Å) and 2 Ta at 3.11 Å [icosahedron]"}, "lowest_mixture_of_other_formulas": [{"formula": "Fe", "share_of_atoms": 0.75}, {"formula": "TaW2", "space_group": "I4/mmm", "share_of_atoms": 0.25, "formation_energy_eV_per_atom": -0.119, "structure_is_from": "OQMD"}], "energy_above_that_mixture_meV_per_atom": 198}, "structure": {"cell": {"a": 4.763, "c": 23.577}, "sites": [["Ta", "3a", 0, 0, 0], ["W", "6c", 0, 0, 0.1472], ["Fe", "3b", 0, 0, 0.5], ["Fe", "6c", 0, 0, 0.3329], ["Fe", "18h", 0.1653, 0.8347, 0.2483]], "relaxed_in": "r²SCAN", "before_relaxation": {"source": "a calculated one from the Alexandria database", "space_group": "R-3m", "cell": {"a": 4.7, "c": 22.899}, "sites": [["Ta", "3a", 0, 0, 0], ["W", "6c", 0, 0, 0.1394], ["Fe", "3b", 0, 0, 0.5], ["Fe", "6c", 0, 0, 0.3353], ["Fe", "18h", 0.1628, 0.8372, 0.2484]]}}, "run_times": {"relaxation_and_ground_state": ["The learned potential PET-OMat, first guess at the structure, which DFT may not use (12 atoms): 9 s on 4 vCPUs (AMD EPYC).", "r²SCAN single point, 2 runs (12 atoms, spin-polarised): 47 s (64 k-points) and 2.8 min (242 k-points, light settings) on 4 vCPUs (Intel Xeon).", "r²SCAN single point (24 atoms, 121 k-points, spin-polarised, light settings): 13 s on 16 vCPUs (AMD EPYC).", "r²SCAN relaxation, 3 runs (spin-polarised): from 21 s (12 atoms, 256 k-points, 6 steps) to 63 s (24 atoms, 128 k-points, 6 steps) on 16 vCPUs (Intel Xeon), summing to 2.1 min.", "r²SCAN single point, 8 runs (12 atoms, 242 k-points, light settings): from 21 s to 2.3 min (spin-polarised) on 4 vCPUs (Intel Xeon), summing to 8.7 min.", "r²SCAN single point, 8 runs (spin-polarised): from 20 s (24 atoms, 121 k-points, light settings) to 45 s (12 atoms, 242 k-points, light settings) on 16 vCPUs, summing to 3.8 min.", "r²SCAN single point with band energies (12 atoms, 784 k-points, bands at 154 k-points, spin-polarised): 51 s on 16 vCPUs (Intel Xeon).", "r²SCAN single point with density of states (12 atoms, 108 k-points, 864-point k-mesh for the density of states, spin-polarised): 24 s on 16 vCPUs (Intel Xeon).", "r²SCAN+SOC single point with density of states (12 atoms, 108 k-points, 864-point k-mesh for the density of states): 60 s on 16 vCPUs (Intel Xeon).", "Together these used 3.1 vCPU-hours."]}}